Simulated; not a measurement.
{"formula": "Ba2YMnS5", "space_group": "Cmc2_1", "property": "infrared spectrum", "method": {"name": "r²SCAN+U+rVV10 (U = 1.7 eV on Mn), from the harmonic vibrations at Γ and the Born charges, with those charges from Berry phases, and with the electronic permittivity in PBEsol+U (U = 3.9 eV on Mn)", "program": "dft", "known_error": "In our tests of r²SCAN on 200 measured infrared and Raman lines of 41 crystals, half of the frequencies were within 1.6% and nine in ten within 7%, soft ones worst, but no intensity was compared with a measurement; none of those tests was on a magnet or was in r²SCAN+U+rVV10."}, "notes": ["By symmetry, the optical modes are 9A2, seen in Raman spectra alone; and 17A1 + 8B1 + 17B2, seen in both Raman and infrared spectra.", "Only a few kinds of bond are examined in naming a mode's motion, so it may also stretch others.", "The magnetic order has less symmetry than the atoms, and the modes are averaged over its domains, so any splitting that it causes is left out.", "The lines are at their harmonic, transverse frequencies. Stability away from Γ wasn't calculated. Intensities are areas, averaged over directions and for a mole of the formula as it's written. A relative one has the largest as 100, and is null where symmetry forbids the line. Brackets give the direction of the field that is absorbed. Only the main shares of the kinetic energy are given.", "The remaining notes are on the crystal's structure and ground state.", "r²SCAN+rVV10 can choose the wrong magnetic order, or give one to a crystal that really has none."], "caution": "The crystal's structure or ground state is in some doubt; see the notes after the results.", "values": {"infrared_active_lines": 42, "strongest_line_cm-1": null}, "structure": {"cell": {"a": 4.165, "b": 17.641, "c": 12.661}, "sites": [["Ba", "4a", 0, 0.1226, 0], ["Ba", "4a", 0, 0.1282, 0.3543], ["Y", "4a", 0, 0.1974, 0.6644], ["Mn", "4a", 0, 0.4459, 0.2566], ["S", "4a", 0, 0.0326, 0.6814], ["S", "4a", 0, 0.3078, 0.0262], ["S", "4a", 0, 0.3172, 0.3136], ["S", "4a", 0, 0.3448, 0.6761], ["S", "4a", 0, 0.5005, 0.4137]], "relaxed_in": "r²SCAN+rVV10", "starting_structure": "a calculated one from the Alexandria database"}, "ground_state": {"method": "r²SCAN+rVV10", "program": "dft", "energy_above_hull_meV_per_atom": 57, "magnetic_order": "antiferromagnetic"}, "notes_on_the_results": {"notes": ["In r²SCAN+rVV10 the gap is under 0.3 eV, so the crystal was relaxed again in r²SCAN+U+rVV10, with a U of 1.7 eV on Mn. These results are for that crystal, and the structure that is given is the one from which it began. The new cell is 0.1% larger, and its gap on the k-mesh is 0.36 eV. HSE06 gave no electronic permittivity. The response to a field didn't converge with the k-points of our usual mesh, and no finer one was run. So PBEsol stood in for HSE06, with a U of 3.9 eV on Mn. In our tests PBEsol+U's value was 8 to 34% above HSE06's in seven magnets, and 81% in one with a narrow gap, so it doesn't compare well with another crystal's in HSE06. In PBEsol+U the least direct gap is only 0.24 eV, under our limit of 0.3 eV, below which the response to a field may not be converged. So the spectrum's numbers are only as calculated, and none but the number of lines counts as a value.", "The Born charges, as means over directions and each element's atoms, are 2.67 for Ba, 3.50 for Y, 2.01 for Mn and −2.17 for S. A line's dipole needn't follow from the mean Born charges, since their principal values run from 1.82 to 3.66 for Ba, from 2.62 to 4.39 for Y, from 0.46 to 3.60 for Mn and from −3.68 to 0.66 for S.", "The highest longitudinal wave lies at 329 cm⁻¹.", "The remaining notes are on the crystal's structure and ground state.", "Against the structure on which the magnetic orders were first compared, the lowest one's relaxation shifts atoms by up to 0.10 Å.", "Calculated moments can open a gap as narrow as this crystal's in one that is really a metal, as r²SCAN's do in TaSe₂, though a real gap may also be wider."]}, "run_times": {"this_property": ["r²SCAN+U+rVV10 single point, 4 runs (36 atoms, spin-polarised): from 16 s (12 k-points) to 69 s (64 k-points) on 16 vCPUs (AMD EPYC), summing to 2.6 min.", "r²SCAN+U+rVV10 search for the lowest filling of the orbitals (36 atoms, 4 k-points, spin-polarised, light settings): 1.9 min on 4 vCPUs (Intel Xeon).", "r²SCAN+U+rVV10 relaxation (36 atoms, 24 k-points, spin-polarised, 7 steps): 1.8 min on 16 vCPUs (AMD EPYC).", "r²SCAN+U+rVV10 single point with band energies, 3 runs (36 atoms, 48 k-points, spin-polarised): from 62 s (bands at 30 k-points) to 2.1 min (bands at 80 k-points) on 16 vCPUs, summing to 4.8 min.", "r²SCAN+U+rVV10 finite-difference Γ-point phonons with their ground state (36 atoms, 48 k-points, spin-polarised): 57 min on 16 vCPUs (Intel Xeon).", "r²SCAN+U+rVV10 single point with Berry-phase polarisation, 55 runs (36 atoms, 75 k-points, spin-polarised): 73 s to 4.3 min each on 16 vCPUs, summing to 2.1 h.", "HSE06 single point (36 atoms, 8 k-points, spin-polarised): 41 min on 16 vCPUs (AMD EPYC).", "HSE06 DFPT permittivity and Born charges with their ground state (36 atoms, 8 k-points, spin-polarised): 12 h on 32 vCPUs (Intel Xeon).", "PBEsol+U single point, 3 runs (36 atoms, spin-polarised): from 9 s (12 k-points) to 56 s (48 k-points) on 16 vCPUs, summing to 95 s.", "PBEsol+U search for the lowest filling of the orbitals (36 atoms, 4 k-points, spin-polarised, light settings): 1.7 min on 4 vCPUs (Intel Xeon).", "PBEsol+U single point with band energies, 2 runs (36 atoms, 48 k-points, spin-polarised): 58 s (bands at 45 k-points) and 3.0 min (bands at 79 k-points) on 16 vCPUs.", "PBEsol+U DFPT permittivity and Born charges with their ground state (36 atoms, 48 k-points, 144-point k-mesh for the density and further k-points of its own for the field's response, spin-polarised): 19 min on 32 vCPUs (Intel Xeon).", "Together these used 458 vCPU-hours."]}}